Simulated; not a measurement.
{"formula": "NiAuGa2Te4", "space_group": "I-4", "property": "altermagnetism and spin splitting", "method": {"name": "r²SCAN+rVV10", "program": "dft", "known_error": "Its classing of a given order agreed with a second analysis for all 137 antiferromagnets in our tests, so it is as sure as the calculated order and structure."}, "notes": ["The values leave out spin–orbit coupling.", "The remaining notes are on the crystal's structure and ground state.", "r²SCAN+rVV10 can give a metal moments that are too large, or that the real one lacks, and can choose the wrong order."], "structure": {"cell": {"a": 6.142, "c": 11.793}, "sites": [["Ni", "2a", 0, 0, 0], ["Au", "2c", 0, 0.5, 0.25], ["Ga", "2b", 0, 0, 0.5], ["Ga", "2d", 0, 0.5, 0.75], ["Te", "8g", 0.2355, 0.2443, 0.8824]], "relaxed_in": "r²SCAN+rVV10", "starting_structure": "a calculated one from the Open Quantum Materials Database"}, "values": {"is_altermagnet": false, "largest_spin_moment_within_a_sphere_μB": 0.68}, "ground_state": {"method": "r²SCAN+rVV10", "program": "dft", "energy_above_hull_meV_per_atom": 90, "magnetic_order": "antiferromagnetic"}, "notes_on_the_results": {"notes": ["In the calculated order, spins are opposed in all of the Ni–Ni pairs at 6.14 Å and in half at 7.32 Å. The real crystal's pattern can be another.", "It isn't an altermagnet, since a translation takes one spin's atoms to the other's, which makes the two spins' bands the same at every k-point. None of the orders that were searched is one."]}}